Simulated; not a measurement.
{"formula": "CaV2O4", "space_group": "P1", "property": "band gap and magnetic moments under pressure", "method": {"name": "r²SCAN+U (U = 1 eV on V), from cells of slightly less and more volume with the shape and atoms relaxed, at 0 K", "program": "dft", "known_error": "In our tests of r²SCAN on nine mostly stiff crystals without moments, the gap's dE/d ln V was on average 1.0 eV from the measured one and its dE/dP 7 meV per GPa, though a soft crystal's error per GPa can be many times that, and those tests say nothing of a magnet's slopes."}, "notes": ["The remaining notes are on the crystal's structure and ground state.", "In our tests on oxides, the gap in r²SCAN with a U missed measured ones by 0.5 eV on average, and was about as often too wide as too narrow.", "r²SCAN+U can choose the wrong magnetic order, or give one to a crystal that really has none.", "With a U, an order of the d orbitals can distort a crystal far more than it really does."], "caution": "The crystal's structure or ground state is in some doubt; see the notes after the results.", "values": {"gap_slope_with_pressure_meV_per_GPa": -9.4, "gap_slope_with_log_volume_eV": 1.39, "least_direct_gap_slope_with_log_volume_eV": 1.55, "log_moment_slope_with_log_volume": 0.17, "hydrostatic_bulk_modulus_GPa": 148}, "structure": {"cell": {"a": 6.142, "b": 6.159, "c": 15.244, "alpha": 88.45, "beta": 88.16, "gamma": 61.77}, "sites": [["Ca", "1a", 0, 0, 0], ["Ca", "1a", 0.0008, 0.0048, 0.2439], ["Ca", "1a", 0.3387, 0.3363, 0.3339], ["Ca", "1a", 0.341, 0.3384, 0.956], ["Ca", "1a", 0.3427, 0.344, 0.5823], ["Ca", "1a", 0.6776, 0.6794, 0.6668], ["V", "1a", 0.0036, 0.4997, 0.1257], ["V", "1a", 0.0116, 0.0104, 0.6178], ["V", "1a", 0.1727, 0.1753, 0.7859], ["V", "1a", 0.1744, 0.6892, 0.7877], ["V", "1a", 0.341, 0.8409, 0.4552], ["V", "1a", 0.4949, 0.0066, 0.1254], ["V", "1a", 0.4982, 0.504, 0.1257], ["V", "1a", 0.6701, 0.6694, 0.2908], ["V", "1a", 0.6745, 0.6794, 0.9106], ["V", "1a", 0.6848, 0.1762, 0.7855], ["V", "1a", 0.8388, 0.3422, 0.4556], ["V", "1a", 0.8404, 0.8399, 0.4554], ["O", "1a", 0.0112, 0.5116, 0.8584], ["O", "1a", 0.0208, 0.9982, 0.3894], ["O", "1a", 0.1415, 0.1671, 0.5291], ["O", "1a", 0.1503, 0.7266, 0.5371], ["O", "1a", 0.1791, 0.1853, 0.0625], ["O", "1a", 0.1908, 0.6357, 0.059], ["O", "1a", 0.2932, 0.8879, 0.7104], ["O", "1a", 0.3251, 0.3317, 0.1941], ["O", "1a", 0.3542, 0.3402, 0.7274], ["O", "1a", 0.3857, 0.802, 0.2009], ["O", "1a", 0.4993, 0.5259, 0.8556], ["O", "1a", 0.5156, 0.0104, 0.8612], ["O", "1a", 0.534, 0.95, 0.3745], ["O", "1a", 0.5396, 0.5174, 0.3832], ["O", "1a", 0.6345, 0.1942, 0.0594], ["O", "1a", 0.6585, 0.6841, 0.5226], ["O", "1a", 0.6728, 0.6763, 0.0358], ["O", "1a", 0.7187, 0.142, 0.5301], ["O", "1a", 0.7958, 0.3933, 0.2037], ["O", "1a", 0.8032, 0.8121, 0.1971], ["O", "1a", 0.8689, 0.2911, 0.7043], ["O", "1a", 0.8842, 0.8599, 0.7108], ["O", "1a", 0.9591, 0.5399, 0.3822], ["O", "1a", 0.996, 0.0243, 0.8537]], "relaxed_in": "r²SCAN+U (U = 1 eV on V)", "starting_structure": "a calculated one from the Materials Project"}, "ground_state": {"method": "r²SCAN+U", "program": "dft", "energy_above_hull_meV_per_atom": 85, "band_gap_eV": 0.7, "magnetic_order": "ferrimagnetic", "kind_of_order_is_decided_in_this_method": false}, "notes_on_the_results": {"notes": ["With 2% less and more volume (steps of 0.02 in ln V), and the shape and atoms relaxed, in the same magnetic order, the pressure changes by +2.98 and −2.95 GPa, which is a bulk modulus of 148 GPa. Each 1% of volume changes a by 0.44%, b by 0.44% and c by 0.31%, and the angles too.", "The r²SCAN+U gap changes by −25 meV when squeezed and by +31 meV when stretched, so dE/d ln V is 1.39 eV and dE/dP is −9.4 meV per GPa.", "The least direct gap changes by −28 meV when squeezed and by +34 meV when stretched, so its dE/d ln V is 1.55 eV and its dE/dP is −10.5 meV per GPa.", "The integral of the spin density's size, which is 0.59 μB per atom, changes by −0.34% when squeezed and by +0.35% when stretched, so d ln m/d ln V is 0.17. The net moment doesn't change.", "The remaining notes are on the crystal's structure and ground state.", "The crystal's relaxation began in space group Cm with 42 atoms in the primitive cell, and didn't keep that symmetry.", "The crystal lies 85 meV per atom above another structure of this formula, one from the Materials Project in space group P2_1/c.", "The magnetic order is undecided, since the lowest states are too close to rank with confidence."]}, "run_times": {"this_property": ["r²SCAN+U relaxation in a fixed cell, 11 runs (42 atoms, 96 k-points, spin-polarised): from 6.0 min (1 step) to 36 min (6 steps) on 16 vCPUs, summing to 3.6 h.", "r²SCAN+U single point with band energies, 3 runs (42 atoms, 96 k-points, bands at 57 k-points, spin-polarised): 5.2 to 7.5 min each on 16 vCPUs (Intel Xeon), summing to 20 min.", "Together these used 62 vCPU-hours."]}}